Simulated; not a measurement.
{"formula": "C6H5CuOS", "space_group": "P2_12_12_1", "property": "refractive index and optical absorption", "method": {"name": "r²SCAN+rVV10 by independent particles, moved to HSE06's gap, without excitons, local fields, phonons or spin–orbit coupling", "program": "dft", "known_error": "In our tests on 54 crystals with direct gaps over 1.2 eV, it missed the refractive index measured below the gap by 3% on average, while Abbe numbers were about a quarter too high, and absorption near the edge was often only half the measured."}, "notes": ["Local fields would lower the index and the absorption most for light polarised perpendicular to its layers. In our tests on four layered semiconductors, that index less the one within the layers was 0.2 to 0.6 too high, so a large birefringence may be half the real one, and a small one many times too small or of the wrong sign.", "The onsets share the error of HSE06's gap. In our tests on 80 compounds of Cu or Ag, HSE06 missed the measured gap by 0.35 eV on average, and was usually too narrow.", "The remaining notes are on the crystal's structure and ground state.", "r²SCAN+rVV10 puts Cu's and Ag's filled d levels too high, so such a compound's gap is typically 0.6 to 1.1 eV too narrow, and can close."], "caution": "The crystal's structure or ground state is in some doubt; see the notes after the results.", "structure": {"cell": {"a": 3.946, "b": 5.084, "c": 28.262}, "sites": [["Cu", "4a", 0.204, -0.1086, 0.264], ["H", "4a", 0.0515, 0.1972, 0.955], ["H", "4a", 0.0774, 1.0635, 0.87], ["H", "4a", 0.0279, 0.2694, 0.3322], ["H", "4a", 0.0474, 0.1352, 0.4168], ["H", "4a", 0.0641, 0.2109, 0.5023], ["C", "4a", 0.0871, 0.8114, 0.0938], ["C", "4a", 0.1001, 0.8862, 0.141], ["C", "4a", 0.0594, 0.7388, 0.6195], ["C", "4a", 0.0735, 0.8122, 0.5723], ["C", "4a", 0.2498, -0.0378, 0.0597], ["C", "4a", 0.276, 0.1127, 0.154], ["O", "4a", 0.2712, 0.1082, 0.5124], ["S", "4a", 0.2114, 0.7721, 0.7136]], "relaxed_in": "r²SCAN+rVV10", "starting_structure": "a measured one from the Crystallography Open Database"}, "values": {"refractive_index_at_long_wavelengths": 2.0, "electronic_permittivity": 4.02, "refractive_index_at_589_nm": 2.09, "refractive_index_at_589_nm_by_polarisation": {"along a": 1.98, "along b": 2.06, "along c": 2.22}, "birefringence_at_long_wavelengths": 0.213, "birefringence_at_589_nm": 0.241, "abbe_number": null, "onset_of_direct_absorption_at_1_per_μm_eV": 2.98, "onset_above_band_gap_eV": 0.59, "onset_of_direct_absorption_at_10_per_μm_eV": 3.74, "direct_absorption_at_589_nm_per_μm": 0, "efficiency_of_an_ideal_solar_cell_0.5_μm_thick_by_direct_absorption_percent": 6.3}, "ground_state": {"method": "r²SCAN+rVV10", "program": "dft", "energy_above_hull_meV_per_atom": 207, "magnetic_order": "none"}, "notes_on_the_results": {"notes": ["Every transition is moved up by 0.96 eV, which makes the least direct gap 2.38 eV, as in HSE06. That is also its band gap.", "The transition across r²SCAN+rVV10's least direct gap, at Γ, is weak: its Kane energy 2|p|²/m is 0.02 eV, as a mean over polarisations (0.00 along a, 0.07 along b and 0.00 along c). Several states lie at each end, and the Kane energy is summed over those at one end. The first transition at that point whose mean Kane energy is 1 eV or more lies 1.33 eV higher.", "Direct absorption that is under 1 per μm, but can still matter in a thick piece, begins at the least direct gap of 2.38 eV.", "Some polarisation reaches 1 per μm at 2.56 eV, and at 3.08 eV all of them do, a spread of 0.52 eV. By axis, it is first reached at 3.08 eV along a, 2.56 eV along b and 2.96 eV along c. In between, the strongest absorption falls back to 1.9 per μm, at 3.07 eV.", "Up to 9 eV, the mean ε₂, smoothed by 0.1 eV, has peaks of 3.4 at 4.8 eV and 6.6 at 6.3 eV.", "The mean index rises by 0.0759 from 656 to 486 nm, for an Abbe number of 14.4, which doesn't count, since the crystal absorbs at or near those wavelengths.", "Sunlight (AM1.5G) offers 7.7 mA/cm² above the band gap of 2.38 eV, of which a film 500 nm thick on a mirror, with no reflection at its front, absorbs 3.3. With only the radiative loss of a perfect absorber with that gap, a film's efficiency would be 6.3%.", "The remaining notes are on the crystal's structure and ground state.", "The crystal's relaxation moved far from the starting structure."]}, "run_times": {"this_property": ["HSE06 single point with band energies (56 atoms, 36 k-points, bands at 1 k-point): 44 s on 32 vCPUs (AMD EPYC).", "r²SCAN+rVV10 single point with independent-particle optics (56 atoms, 36 k-points, 257 bands, k·p interpolation between the k-points): 62 s on 16 vCPUs (AMD EPYC).", "r²SCAN+rVV10 single point with independent-particle optics (56 atoms, 36 k-points, 1 k-point for the optics, 67 empty bands): 44 s on 16 vCPUs (AMD EPYC).", "Together these used 52 vCPU-minutes."]}}